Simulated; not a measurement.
{"formula": "CsLaNb2O7", "space_group": "P4/mmm", "property": "effective masses", "method": {"name": "r²SCAN without spin–orbit coupling or phonons, as the bare bands' conductivity masses, averaged over each edge's carriers at 300 K", "program": "The DFT code and BoltzTraP2 26.3.1"}, "notes": ["A carrier's mass is the harmonic mean over directions.", "The distance to the next band is the least at one k-point, among the states within 0.1 eV of the edge.", "Values are capped at 50 mₑ. A heavier mass is only rough, and the interpolation's noise can make it far too light.", "The remaining notes are on the crystal's structure and ground state.", "The gap in r²SCAN is typically 20 to 30% too narrow, by our tests."], "caution": "Some of these results are doubtful; see the notes after them.", "values": {"electron_mass_mₑ": 0.57, "electron_masses_by_direction_mₑ": {"in the ab plane": 0.38, "along c": "over 50"}, "electron_density_of_states_mass_mₑ": 1.4, "effective_density_of_conduction_states_at_300_K_per_cm3": 4.2e+19, "conduction_bottom_at": "Γ", "distance_to_the_next_conduction_band_eV": 0.04, "hole_mass_mₑ": 3.1, "hole_masses_by_direction_mₑ": {"in the ab plane": 2.1, "along c": "over 50"}, "hole_density_of_states_mass_mₑ": 5.9, "effective_density_of_valence_states_at_300_K_per_cm3": 3.6e+20, "valence_top_at": "M", "distance_to_the_next_valence_band_eV": 0.0}, "structure": {"cell": {"a": 3.901, "c": 11.359}, "sites": [["Cs", "1a", 0, 0, 0], ["La", "1b", 0, 0, 0.5], ["Nb", "2h", 0.5, 0.5, 0.3002], ["O", "1d", 0.5, 0.5, 0.5], ["O", "2h", 0.5, 0.5, 0.1441], ["O", "4i", 0, 0.5, 0.3372]], "relaxed_in": "r²SCAN", "starting_structure": "a measured one from the Crystallography Open Database"}, "ground_state": {"method": "r²SCAN", "program": "dft", "energy_above_hull_meV_per_atom": 10, "magnetic_order": "none"}, "notes_on_the_results": {"notes": ["Electrons, whose edge lies at Γ: 0.38 mₑ in the ab plane and over 52000 along c, with a harmonic mean of 0.57. Their density-of-states mass, with all bands and valleys, is 1.40 mₑ. At the edge's own wavevector, the next band lies 0.05 eV higher. Among the states within 0.1 eV of the edge, that vertical distance falls to about 0.04 eV.", "Holes, whose edge lies at M: 2.07 mₑ in the ab plane and 180 along c, with a harmonic mean of 3.08. Their density-of-states mass, with all bands and valleys, is 5.92 mₑ. Two bands meet at the edge."], "on_the_method": {"known_error": "We have no test on bands as narrow as its holes', whose masses depend strongly on the functional, and whose real carriers often hop as small polarons, while in our tests the electrons' masses of 12 semiconductors were 8% off HSE06's."}}, "run_times": {"this_property": ["r²SCAN single point with band energies, 2 runs (11 atoms, 50 k-points): 4 s (bands at 2 k-points) and 7 s (bands at 44 k-points) on 4 vCPUs (AMD EPYC).", "r²SCAN single point with band energies, 5 runs (11 atoms, 50 k-points): from 7 s (bands at 139 k-points) to 12 s (bands at 212 k-points) on 16 vCPUs (AMD EPYC), summing to 47 s.", "BoltzTraP2, band interpolation and Boltzmann transport (11 atoms, 5 bands, 608 irreducible k-points): 18 s on 4 vCPUs (AMD EPYC).", "Together these used 14 vCPU-minutes."]}}